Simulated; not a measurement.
{"series": "Guests put into the same voids of amorphous Cu₅₀Zr₅₀, in which only the guest changes", "guest": "Pt", "host": "amorphous Cu₅₀Zr₅₀", "what": "One extra Pt atom, put in turn into each cell's roomiest void and the roomiest that lies 4.5 Å or more from that, and the lowest way that was found out of the place in which it comes to rest. That can be the site of a host atom, which it has pushed away. These are single hops, often uphill or with neighbours moving too, and not a path across the film.", "method": "Plane-wave PAW DFT in our DFT code, in neutral cells at the host's own lattice, with a Gaussian smearing of 0.1 eV and no vibrational terms. r²SCAN relaxed the atoms to about 0.025 eV/Å, and ran climbing-image elastic bands to 0.06, at the one k-point (¼, ¼, ¼) and without the program's default test that a top has only one unstable direction. Its energies are single points with a search for lower electronic states, on a shifted 2×2×2 mesh, with a smooth cutoff centred on 570 eV, and are extrapolated to no smearing. PBEsol and RPBE have the same structures, scaled to the host's volume in that functional, with no relaxation or search of their own, so a very low barrier can come out negative. They start from r²SCAN's state, or for a foreign guest from V to Ni afresh, with a moment on it.", "search": "The learned potential PET-MAD-S 1.6 let the guest fall, up to six times, to any lower state that it found within 2 Å or behind a barrier under 0.3 eV. It then pulled it in up to 16 directions until it rested in a well 2 Å or more away, and relaxed up to six of those paths. r²SCAN ran up to four of the lowest. From r²SCAN's start, another learned potential then made bands to up to 32 points around the guest, and r²SCAN ran up to three of the lowest. Where r²SCAN met a lower start, both searches proposed again from there, for up to six rounds in all. r²SCAN's lowest band from the last start that moves the guest 1.8 Å or more is given, with any that ends in a well preferred.", "definitions": "The solution energy is the cell's with the guest, less the host's and that of an atom of the guest's element. Where the host relaxed to a lower state once the guest was taken out, that state is the reference (host_settled_by_eV). The barrier is the path's top over its start, and the top over the element is the sum of those two. Any settling of the glass along the path counts in its top and end. An element's reference is its crystal, relaxed in each functional: face-centred cubic Pt. A rate is (kT/h) exp(−barrier/kT), with that prefactor assumed, for a guest that is already at the start. It ignores the hop back, and so is no rate of diffusion. Neighbours lie within 0.45 Å of the sum of the two covalent radii. Charges and volumes are Bader's, and are null where the program warned of unstable basins at or beside the guest, and for Be, whose charges proved erratic. Moments are Hirshfeld's, and in a host that is otherwise no magnet a small one on the cell alone may be an artefact. atoms_near lists those within 3.6 Å of the guest, by their x, y and z from it in Å. band is at the one k-point, and gives each image's distance of the guest from its start in Å, and its energy in eV. Of the other bands, an unfinished one was usually stopped as too high, so its top is no saddle, and one to no well ends under 0.05 eV below its top. band's_warnings are the program's own codes. estimated_change_at_a_relaxed_volume_eV comes from the pressures and the bulk modulus, and isn't included in any value.", "lab_check": "This missed its check. In 16 scored cases in glasses of metals alone, the main method's mean barrier was on average 48% from the measured activation energy of diffusion (Hahn et al., 1987; Dörner and Mehrer, 1991; Sharma et al., 1994; Faupel et al., 2003; Rigoni et al., 2024), and too low in all, where our mark was 20%. So these single hops' barriers and rates shouldn't be taken for those of long-range diffusion. Changes between guests in one glass were off by a mean of 0.18 eV, or 65% of their measured size, and 8 of the 8 over 0.3 eV had the right sign. Ag's mean barrier in CuZr was 32% over a doubtful measurement that we had set aside beforehand. No solution energy was checked.", "known_errors": "Sites differ, so in nitrides and carbides a case's mean solution energy has a standard error of about 0.24 eV (34% of its typical size), and its mean barrier one of 0.23 eV (18%). In other hosts those are 0.16 eV (26%) and 0.18 eV (16%). A missed path leaves a barrier too high, and a missed site leaves a solution energy too high and usually its barrier too low. A settling of the glass that no run exposed counts as binding, and leaves a solution energy too low. The later rounds of the search lowered the first round's top by over 0.1 eV in 161 of 791 voids. In 5% of hops the motion across the top is chiefly the host's, so the barrier of the guest's own step may differ. In 15 cases, a search twice as hard from another seed moved 90 solution energies by a mean of 0.24 eV (31% of their mean size): 22 down and 14 up by over 0.1 eV, and at worst by 2.0. It moved 88 barriers by a mean of 0.29 eV (22% of their mean size): 22 down and 24 up by over 0.1 eV, and at worst by 2.5. It moved those 15 cases' mean barriers by a mean of 0.16 eV (12% of their mean size). Going from the one k-point to the mesh moved 1309 barriers of voids and vacancies by a mean of 0.05 eV (5% of their mean size), and a 3×3×3 mesh then moved 16 voids' barriers by a mean of 0.02 eV (1% of their mean size). VASP's r²SCAN, on the same structures, differed from 23 barriers by a mean of 0.005 eV (0.5% of their mean size). The test of a top's order left 13 voids' barriers unchanged, 12 of them in metallic glasses. Three more, in trial cells of nitrides, gave no comparison, as the repeat found a lower start. No larger cell was tried.", "the_host": {"cells": "3 periodic cells with no surface, chosen from four or five for a low energy and no strong Bragg peak, though so small a cell can be partly ordered or demixed. Learned potentials quenched them from the melt (NEP89, under 1 GPa, at about 1 and 6 K/ps). The learned PET-MAD-S 1.6 annealed each briefly and kept whichever of 530 or more local disturbances, swaps of unlike atoms among them, lowered it, and r²SCAN relaxed it to about zero stress. Such a glass can still settle further, and a deposited film can be more porous, less pure or crystalline.", "atoms_in_a_cell": {"Cu": 50, "Zr": 50}, "in_r²SCAN_without_spin": {"density_g_cm3": 7.39, "one_cell's_rough_bulk_modulus_GPa": 120, "states_at_the_Fermi_level_per_eV_and_atom": 0.82}}, "over_the_voids": {"solution_energy_eV": {"count": 6, "mean": {"r²SCAN": -1.91, "PBEsol": -1.65, "RPBE": -1.73}, "r²SCAN's_range": [-2.21, -1.43], "r²SCAN's_standard_error": 0.11, "methods'_agreement_beyond_0.05_eV": {"on_each_member's_sign": {"agree": 6, "disagree": 0}, "on_each_pair's_order": {"agree": 13, "disagree": 0, "too_close_to_tell": 2}}}, "barrier_eV": {"count": 6, "mean": {"r²SCAN": 0.96, "PBEsol": 0.9, "RPBE": 0.83}, "r²SCAN's_range": [0.45, 1.14], "r²SCAN's_standard_error": 0.11, "methods'_agreement_beyond_0.05_eV": {"on_each_member's_sign": {"agree": 6, "disagree": 0}, "on_each_pair's_order": {"agree": 7, "disagree": 2, "too_close_to_tell": 6}}}, "top_over_the_element_eV": {"count": 6, "mean": {"r²SCAN": -0.95, "PBEsol": -0.75, "RPBE": -0.9}, "r²SCAN's_range": [-1.08, -0.71], "r²SCAN's_standard_error": 0.05, "methods'_agreement_beyond_0.05_eV": {"on_each_member's_sign": {"agree": 6, "disagree": 0}, "on_each_pair's_order": {"agree": 9, "disagree": 1, "too_close_to_tell": 5}}}}, "voids": [{"cell": 1, "solution_energy_eV": {"r²SCAN": -1.91, "PBEsol": -1.66, "RPBE": -1.8}, "barrier_eV": {"r²SCAN": 0.96, "PBEsol": 0.76, "RPBE": 0.8}, "top_over_the_element_eV": {"r²SCAN": -0.95, "PBEsol": -0.89, "RPBE": -1.0}, "end_over_start_eV": {"r²SCAN": 0.76, "RPBE": 0.67}, "log10_of_the_hop's_rate_per_s": {"100 °C": {"r²SCAN": 0.0, "PBEsol": 2.6, "RPBE": 2.1, "spread": 2.6}, "400 °C": {"r²SCAN": 6.0, "PBEsol": 7.4, "RPBE": 7.2, "spread": 1.4}}, "in_r²SCAN": {"start's_distance_from_the_void_Å": 0.2, "at_the_start": {"neighbours": {"Cu": {"count": 1, "shortest_Å": 2.99, "mean_Å": 2.99}, "Zr": {"count": 8, "shortest_Å": 2.57, "mean_Å": 2.81}}, "charge_e": -2.49, "volume_Å³": 27.5, "moment_μB": 0.0, "atoms_near": "Zr -1.22 2.02 -1.01; Zr 0.08 0.24 2.63; Zr 0.29 -2.07 -1.62; Zr 2.48 -0.82 0.68; Zr -2.56 -0.89 0.11; Zr 1.67 0.79 -2.19; Cu -1.19 -0.08 -2.74; Zr 1.73 2.30 1.00; Zr -0.46 -2.75 1.72"}, "host_atoms_displaced_over_1_Å_at_the_start": {}, "rise_in_the_cell's_pressure_on_insertion_GPa": 1.38, "estimated_change_at_a_relaxed_volume_eV": {"solution_energy": -0.09, "barrier": 0.03}, "at_the_top": {"neighbours": {"Cu": {"count": 3, "shortest_Å": 2.61, "mean_Å": 2.67}, "Zr": {"count": 7, "shortest_Å": 2.53, "mean_Å": 2.9}}, "charge_e": -1.88, "volume_Å³": 24.6, "moment_μB": 0.0, "atoms_near": "Zr -1.62 -0.67 1.83; Zr -0.31 0.27 -2.54; Cu 1.89 -1.68 0.62; Zr 2.04 1.67 0.10; Cu 1.16 0.30 2.38; Cu 0.54 -2.30 -1.36; Zr -2.65 1.27 -0.49; Zr -2.17 -1.93 -0.86; Zr -0.35 2.45 1.86; Cu -0.44 -3.15 0.90; Zr 2.86 -0.27 -1.93"}, "moving_most_across_the_top": "Zr, 2.5 Å from the guest", "at_the_end": {"neighbours": {"Cu": {"count": 5, "shortest_Å": 2.49, "mean_Å": 2.69}, "Zr": {"count": 6, "shortest_Å": 2.65, "mean_Å": 2.97}}, "charge_e": -1.6, "volume_Å³": 23.3, "moment_μB": 0.0}, "jump_Å": 2.85, "neighbours_left_behind": 5, "other_atoms_that_moved_over_1_Å": ["Zr 1.2"], "band": [[0.0, 0.0], [0.2, 0.16], [0.6, 0.58], [1.1, 0.83], [1.4, 0.8], [1.6, 0.73], [1.8, 0.81], [2.1, 0.98], [2.6, 0.84], [2.8, 0.78], [2.9, 0.74]], "other_bands'_tops_eV": ["0.98", "1.01", "1.01", "1.04", "1.04"], "moved_with_spin": false, "rise_in_the_cell's_pressure_from_start_to_top_GPa": -0.23}}, {"cell": 1, "took_the_site_of_a_host_atom": "Zr", "solution_energy_eV": {"r²SCAN": -1.83, "PBEsol": -1.52, "RPBE": -1.63}, "barrier_eV": {"r²SCAN": 1.12, "PBEsol": 0.98, "RPBE": 0.91}, "top_over_the_element_eV": {"r²SCAN": -0.71, "PBEsol": -0.54, "RPBE": -0.72}, "end_over_start_eV": {"r²SCAN": 0.82, "PBEsol": 0.64, "RPBE": 0.67}, "log10_of_the_hop's_rate_per_s": {"100 °C": {"r²SCAN": -2.3, "PBEsol": -0.4, "RPBE": 0.6, "spread": 2.9}, "400 °C": {"r²SCAN": 4.7, "PBEsol": 5.8, "RPBE": 6.3, "spread": 1.6}}, "in_r²SCAN": {"start's_distance_from_the_void_Å": 1.6, "at_the_start": {"neighbours": {"Cu": {"count": 4, "shortest_Å": 2.68, "mean_Å": 2.76}, "Zr": {"count": 7, "shortest_Å": 2.65, "mean_Å": 2.92}}, "charge_e": -1.77, "volume_Å³": 24.3, "moment_μB": 0.0, "atoms_near": "Zr 2.63 0.27 0.08; Cu 1.02 2.01 -1.46; Zr -2.57 -0.78 0.37; Cu -1.88 1.81 -0.73; Cu 1.56 -1.43 1.83; Zr -0.84 -0.17 2.68; Cu -1.36 -1.95 -1.57; Zr -0.85 0.44 -2.77; Zr 1.46 -2.13 -1.61; Zr -0.23 2.96 0.89; Zr -0.09 -3.16 0.69; Cu 2.14 0.25 -2.83; Cu -2.74 1.53 1.74"}, "host_atoms_displaced_over_1_Å_at_the_start": {"Cu": 3, "Zr": 3}, "rise_in_the_cell's_pressure_on_insertion_GPa": 1.14, "estimated_change_at_a_relaxed_volume_eV": {"solution_energy": -0.06, "barrier": -0.01}, "at_the_top": {"neighbours": {"Cu": {"count": 5, "shortest_Å": 2.65, "mean_Å": 2.76}, "Zr": {"count": 5, "shortest_Å": 2.55, "mean_Å": 2.72}}, "charge_e": -1.54, "volume_Å³": 22.0, "moment_μB": 0.0, "cell's_moment_μB": 1.1, "atoms_near": "Zr -0.82 -1.96 -1.41; Zr 1.88 -0.02 1.76; Zr -0.33 2.51 -0.65; Cu -1.23 0.92 2.16; Cu 0.76 0.42 -2.63; Cu 2.24 1.47 -0.75; Cu -1.89 0.60 -1.97; Cu -2.78 -0.47 0.09; Zr -1.23 -2.00 1.64; Zr 2.39 -1.37 -1.22; Cu 1.34 -2.95 0.57; Cu 1.41 2.65 1.43"}, "moving_most_across_the_top": "Cu, 5.3 Å from the guest", "at_the_end": {"neighbours": {"Cu": {"count": 3, "shortest_Å": 2.57, "mean_Å": 2.59}, "Zr": {"count": 7, "shortest_Å": 2.65, "mean_Å": 2.89}}, "charge_e": null, "moment_μB": 0.0}, "jump_Å": 3.04, "neighbours_left_behind": 7, "other_atoms_that_moved_over_1_Å": ["Zr 2.4", "Cu 1.9", "Zr 1.5", "Cu 1.5", "Cu 1.5", "Cu 1.2"], "band": [[0.0, 0.0], [0.7, 0.23], [1.4, 0.71], [1.9, 1.07], [2.1, 1.13], [2.4, 1.01], [2.5, 0.7], [2.8, 0.74], [2.8, 1.06], [2.9, 0.92], [3.0, 0.79]], "band's_warnings": ["neb_end_point"], "other_bands'_tops_eV": ["1.21", "1.37", "1.44 (unfinished)", "1.65 (unfinished)", "1.77 (unfinished)"], "moved_with_spin": false, "rise_in_the_cell's_pressure_from_start_to_top_GPa": 0.08}}, {"cell": 2, "doubts": ["Some of these results are doubtful; see the notes after them."], "solution_energy_eV": {"r²SCAN": -1.92, "PBEsol": -1.74, "RPBE": -1.8}, "barrier_eV": {"r²SCAN": 0.98, "PBEsol": 1.08, "RPBE": 0.98}, "top_over_the_element_eV": {"r²SCAN": -0.94, "PBEsol": -0.66, "RPBE": -0.81}, "end_over_start_eV": {"r²SCAN": 0.51, "PBEsol": 0.64, "RPBE": 0.61}, "log10_of_the_hop's_rate_per_s": {"100 °C": {"r²SCAN": -0.4, "PBEsol": -1.7, "RPBE": -0.4, "spread": 1.3}, "400 °C": {"r²SCAN": 5.8, "PBEsol": 5.1, "RPBE": 5.8, "spread": 0.7}}, "in_r²SCAN": {"start's_distance_from_the_void_Å": 0.4, "at_the_start": {"neighbours": {"Cu": {"count": 4, "shortest_Å": 2.56, "mean_Å": 2.81}, "Zr": {"count": 6, "shortest_Å": 2.61, "mean_Å": 2.77}}, "charge_e": null, "moment_μB": 0.0, "cell's_moment_μB": 1.8, "atoms_near": "Cu 0.03 -1.65 1.96; Cu -0.61 -1.10 -2.27; Zr -0.68 0.96 2.33; Zr 2.21 -1.28 -0.75; Zr 0.90 1.27 -2.27; Zr -2.17 1.56 -0.93; Zr -2.28 -1.72 -0.13; Zr 2.18 1.77 0.75; Cu -0.12 3.00 0.10; Cu 0.05 -3.05 -0.49"}, "host_atoms_displaced_over_1_Å_at_the_start": {}, "rise_in_the_cell's_pressure_on_insertion_GPa": 1.0, "estimated_change_at_a_relaxed_volume_eV": {"solution_energy": -0.05, "barrier": -0.06}, "at_the_top": {"neighbours": {"Cu": {"count": 2, "shortest_Å": 2.54, "mean_Å": 2.57}, "Zr": {"count": 8, "shortest_Å": 2.54, "mean_Å": 2.88}}, "charge_e": -2.04, "volume_Å³": 24.7, "moment_μB": 0.0, "cell's_moment_μB": 2.3, "atoms_near": "Cu -2.30 -1.00 0.38; Zr 0.04 -1.54 -2.02; Zr 0.25 -0.29 2.57; Cu 2.24 0.97 0.90; Zr 0.14 2.63 0.54; Zr -1.39 1.37 -2.16; Zr 1.72 1.30 -1.99; Zr 2.50 -1.67 0.11; Zr -0.51 -2.94 0.80; Zr -2.66 1.38 1.37"}, "moving_most_across_the_top": "Cu, 2.5 Å from the guest", "at_the_end": {"neighbours": {"Cu": {"count": 2, "shortest_Å": 2.52, "mean_Å": 2.56}, "Zr": {"count": 8, "shortest_Å": 2.57, "mean_Å": 2.86}}, "charge_e": null, "moment_μB": 0.0, "cell's_moment_μB": 3.7}, "jump_Å": 2.47, "neighbours_left_behind": 5, "other_atoms_that_moved_over_1_Å": ["Cu 2.3", "Zr 1.0", "Zr 1.0"], "band": [[0.0, 0.0], [0.4, 0.09], [0.7, 0.27], [1.0, 0.51], [1.7, 0.8], [2.0, 0.76], [2.2, 0.86], [2.4, 1.04], [2.4, 0.79], [2.4, 0.59], [2.5, 0.51]], "other_bands'_tops_eV": ["1.18", "1.66", "1.37 (unfinished)", "1.63 (unfinished)", "1.80 (unfinished)"], "moved_with_spin": false, "rise_in_the_cell's_pressure_from_start_to_top_GPa": 0.52}, "notes_on_the_results": {"doubts": ["The motion across the top is chiefly that of other atoms, so the barrier of the hopping atom's own step may differ."]}}, {"cell": 2, "took_the_site_of_a_host_atom": "Cu", "solution_energy_eV": {"r²SCAN": -2.21, "PBEsol": -1.93, "RPBE": -1.97}, "barrier_eV": {"r²SCAN": 1.14, "PBEsol": 0.91, "RPBE": 0.8}, "top_over_the_element_eV": {"r²SCAN": -1.08, "PBEsol": -1.02, "RPBE": -1.17}, "end_over_start_eV": {"r²SCAN": 1.06, "PBEsol": 0.97, "RPBE": 0.87}, "log10_of_the_hop's_rate_per_s": {"100 °C": {"r²SCAN": -2.5, "PBEsol": 0.6, "RPBE": 2.1, "spread": 4.6}, "400 °C": {"r²SCAN": 4.6, "PBEsol": 6.3, "RPBE": 7.1, "spread": 2.5}}, "in_r²SCAN": {"start's_distance_from_the_void_Å": 2.1, "at_the_start": {"neighbours": {"Cu": {"count": 2, "shortest_Å": 2.53, "mean_Å": 2.76}, "Zr": {"count": 9, "shortest_Å": 2.69, "mean_Å": 2.95}}, "charge_e": null, "moment_μB": 0.0, "cell's_moment_μB": 3.1, "atoms_near": "Cu 1.37 -0.83 1.96; Zr -2.55 0.81 -0.22; Zr 0.09 -1.20 -2.43; Zr 0.44 2.04 -1.81; Zr 2.35 1.46 0.76; Zr -1.49 -1.59 1.95; Cu -2.26 -1.78 -0.84; Zr 2.60 -1.47 -0.55; Zr -1.02 1.17 2.72; Zr -0.05 -3.17 -0.13; Zr -0.53 3.19 0.61"}, "host_atoms_displaced_over_1_Å_at_the_start": {"Cu": 6, "Zr": 1}, "rise_in_the_cell's_pressure_on_insertion_GPa": 1.35, "estimated_change_at_a_relaxed_volume_eV": {"solution_energy": -0.08, "barrier": 0.0}, "at_the_top": {"neighbours": {"Cu": {"count": 4, "shortest_Å": 2.52, "mean_Å": 2.68}, "Zr": {"count": 6, "shortest_Å": 2.68, "mean_Å": 2.87}}, "charge_e": -1.73, "volume_Å³": 23.7, "moment_μB": 0.0, "cell's_moment_μB": 0.8, "atoms_near": "Cu -1.84 -1.25 1.18; Zr 1.45 -1.37 -1.78; Cu 0.44 1.36 -2.29; Cu 0.94 0.77 2.41; Zr 1.29 2.40 -0.02; Cu -1.59 2.06 -1.01; Zr -1.78 1.48 1.59; Zr -1.93 -0.51 -1.98; Zr 0.58 -2.41 1.34; Zr 3.12 -0.73 1.00"}, "moving_most_across_the_top": "Cu, 4.2 Å from the guest", "at_the_end": {"neighbours": {"Cu": {"count": 4, "shortest_Å": 2.48, "mean_Å": 2.65}, "Zr": {"count": 6, "shortest_Å": 2.67, "mean_Å": 2.87}}, "charge_e": null, "moment_μB": 0.0}, "jump_Å": 2.36, "neighbours_left_behind": 5, "other_atoms_that_moved_over_1_Å": ["Cu 2.2", "Cu 1.7", "Zr 1.3", "Cu 1.3", "Zr 1.3"], "band": [[0.0, 0.0], [0.1, 0.07], [0.3, 0.27], [0.5, 0.51], [1.0, 0.53], [1.2, 0.58], [1.6, 0.86], [1.7, 1.0], [1.9, 1.06], [2.1, 1.02], [2.4, 0.96]], "other_bands'_tops_eV": ["1.64 (unfinished)", "1.64 (unfinished)", "1.79 (unfinished)", "1.97 (unfinished)", "2.62 (unfinished)"], "moved_with_spin": false, "rise_in_the_cell's_pressure_from_start_to_top_GPa": -0.03}}, {"cell": 3, "solution_energy_eV": {"r²SCAN": -1.43, "PBEsol": -1.12, "RPBE": -1.19}, "barrier_eV": {"r²SCAN": 0.45, "PBEsol": 0.55, "RPBE": 0.46}, "top_over_the_element_eV": {"r²SCAN": -0.98, "RPBE": -0.73}, "end_over_start_eV": {"r²SCAN": 0.13, "PBEsol": 0.17, "RPBE": 0.15}, "log10_of_the_hop's_rate_per_s": {"100 °C": {"r²SCAN": 6.8, "PBEsol": 5.4, "RPBE": 6.7, "spread": 1.4}, "400 °C": {"r²SCAN": 9.8, "PBEsol": 9.0, "RPBE": 9.7, "spread": 0.8}}, "in_r²SCAN": {"start's_distance_from_the_void_Å": 1.0, "at_the_start": {"neighbours": {"Cu": {"count": 6, "shortest_Å": 2.48, "mean_Å": 2.83}, "Zr": {"count": 6, "shortest_Å": 2.6, "mean_Å": 2.83}}, "charge_e": -1.58, "volume_Å³": 22.4, "moment_μB": 0.0, "cell's_moment_μB": 2.0}, "host_atoms_displaced_over_1_Å_at_the_start": {"Cu": 1}, "rise_in_the_cell's_pressure_on_insertion_GPa": 1.34, "estimated_change_at_a_relaxed_volume_eV": {"solution_energy": -0.08, "barrier": -0.02}, "at_the_top": {"neighbours": {"Cu": {"count": 3, "shortest_Å": 2.48, "mean_Å": 2.68}, "Zr": {"count": 7, "shortest_Å": 2.59, "mean_Å": 2.9}}, "charge_e": -1.92, "volume_Å³": 25.0, "moment_μB": 0.0, "cell's_moment_μB": 0.2, "atoms_near": "Cu 0.14 -0.17 2.47; Cu -2.05 0.77 1.35; Zr -0.22 2.47 -0.73; Zr 1.51 -2.13 -0.36; Zr -2.38 -1.33 -0.80; Zr 2.21 0.58 -1.76; Zr -0.87 0.25 -2.75; Zr 2.42 1.14 1.29; Cu -1.75 -1.67 1.73; Zr -0.33 2.69 2.22"}, "moving_most_across_the_top": "Zr, 2.6 Å from the guest", "at_the_end": {"neighbours": {"Cu": {"count": 3, "shortest_Å": 2.52, "mean_Å": 2.79}, "Zr": {"count": 9, "shortest_Å": 2.64, "mean_Å": 3.07}}, "charge_e": -1.86, "volume_Å³": 25.5, "moment_μB": 0.0, "cell's_moment_μB": 2.2}, "jump_Å": 2.44, "neighbours_left_behind": 5, "other_atoms_that_moved_over_1_Å": ["Zr 2.3", "Cu 1.4", "Zr 1.1"], "band": [[0.0, 0.0], [0.8, 0.21], [1.1, 0.14], [1.0, 0.17], [1.2, 0.3], [1.9], [2.4, 0.28]], "other_bands'_tops_eV": ["0.57", "0.65", "0.69 (unfinished)", "1.38 (unfinished)", "1.46 (unfinished)"], "moved_with_spin": false, "rise_in_the_cell's_pressure_from_start_to_top_GPa": 0.19}}, {"cell": 3, "solution_energy_eV": {"r²SCAN": -2.14, "PBEsol": -1.95, "RPBE": -1.96}, "barrier_eV": {"r²SCAN": 1.11, "PBEsol": 1.14, "RPBE": 1.02}, "top_over_the_element_eV": {"r²SCAN": -1.03, "PBEsol": -0.81, "RPBE": -0.94}, "end_over_start_eV": {"r²SCAN": 0.97, "PBEsol": 0.93, "RPBE": 0.87}, "log10_of_the_hop's_rate_per_s": {"100 °C": {"r²SCAN": -2.1, "PBEsol": -2.5, "RPBE": -0.9, "spread": 1.6}, "400 °C": {"r²SCAN": 4.8, "PBEsol": 4.6, "RPBE": 5.5, "spread": 0.9}}, "in_r²SCAN": {"start's_distance_from_the_void_Å": 0.6, "at_the_start": {"neighbours": {"Cu": {"count": 3, "shortest_Å": 2.65, "mean_Å": 2.78}, "Zr": {"count": 8, "shortest_Å": 2.59, "mean_Å": 2.94}}, "charge_e": -2.09, "volume_Å³": 25.0, "moment_μB": 0.0, "cell's_moment_μB": 1.6, "atoms_near": "Zr 0.64 0.84 -2.36; Zr 0.90 1.04 2.25; Zr 1.07 -2.18 1.06; Cu 0.64 -1.87 -1.76; Zr -2.33 0.95 0.92; Cu -0.74 2.53 -0.74; Zr -1.89 -2.08 -0.27; Cu -2.15 0.80 -1.86; Zr 3.09 -0.12 -0.39; Zr -1.35 -1.48 2.84; Zr 1.86 2.98 -0.17"}, "host_atoms_displaced_over_1_Å_at_the_start": {}, "rise_in_the_cell's_pressure_on_insertion_GPa": 1.11, "estimated_change_at_a_relaxed_volume_eV": {"solution_energy": -0.06, "barrier": -0.01}, "at_the_top": {"neighbours": {"Cu": {"count": 2, "shortest_Å": 2.56, "mean_Å": 2.73}, "Zr": {"count": 7, "shortest_Å": 2.51, "mean_Å": 2.86}}, "charge_e": -1.98, "volume_Å³": 25.9, "moment_μB": 0.0, "cell's_moment_μB": 0.3, "atoms_near": "Zr -0.26 -2.26 1.04; Cu -0.33 2.24 1.19; Zr -1.76 1.49 -1.22; Zr 2.18 1.54 -0.02; Zr 2.09 -1.32 -1.45; Cu 2.35 -1.12 1.27; Zr -0.92 -1.67 -2.29; Zr 1.02 0.48 2.91; Cu -2.60 1.33 1.40; Zr -3.06 -1.10 -0.17"}, "moving_most_across_the_top": "Cu, 5.3 Å from the guest", "at_the_end": {"neighbours": {"Cu": {"count": 3, "shortest_Å": 2.53, "mean_Å": 2.79}, "Zr": {"count": 8, "shortest_Å": 2.55, "mean_Å": 2.9}}, "charge_e": -2.13, "volume_Å³": 25.5, "moment_μB": 0.0, "cell's_moment_μB": 1.2}, "jump_Å": 2.64, "neighbours_left_behind": 6, "other_atoms_that_moved_over_1_Å": ["Zr 1.5"], "band": [[0.0, 0.0], [0.5, 0.53], [1.0, 0.51], [1.0, 0.48], [1.0, 0.49], [1.0, 0.52], [1.0, 0.56], [1.8, 1.25], [2.2], [2.4, 1.13], [2.6, 1.02]], "other_bands'_tops_eV": ["1.38", "1.47", "1.47 (unfinished)", "1.49 (unfinished)", "1.73 (unfinished)"], "moved_with_spin": false, "rise_in_the_cell's_pressure_from_start_to_top_GPa": 0.11}}], "run_times": ["a search for paths on the learned potential PET-MAD-S 1.6 (101 atoms): 3,376 s on 16 vCPUs (Intel Xeon).", "r²SCAN relaxations and elastic bands in our DFT code, for a guest in a void, 12 runs (101 atoms): 68 to 127 s each on one H100.", "searches for saddles and their ends with a learned potential, and not DFT, 6 runs (101 atoms): 35 to 149 s each on one shared H100.", "searches for lower electronic states, and single points in r²SCAN, PBEsol and RPBE, in our DFT code, 6 runs (101 atoms): 166 to 387 s each on one H100.", "r²SCAN relaxation of an element's crystal in our DFT code (1 atoms): 10 s on 8 vCPUs (AMD EPYC).", "PBEsol relaxation of an element's crystal in our DFT code (1 atoms): 7 s on 8 vCPUs (AMD EPYC).", "RPBE relaxation of an element's crystal in our DFT code (1 atoms): 7 s on 8 vCPUs (AMD EPYC).", "searches for lower electronic states, and single points in r²SCAN, PBEsol and RPBE, in our DFT code, 3 runs (100 atoms): 1,885 to 6,655 s each on 16 vCPUs (AMD EPYC)."]}